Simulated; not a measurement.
{"formula": "BaSi(PO4)2", "space_group": "C2/m", "property": "surface energy and band edges", "of": {"face": "(1 0 0)", "termination": "O, with O at 0.81 Å beneath it as cut"}, "method": {"name": "r²SCAN on a slab, with HSE06 for the band edges that are marked so", "program": "dft", "known_error": "In our tests on ten faces, ionisation energies were on average 0.4 eV off in HSE06 and 0.8 in r²SCAN, and up to 1.1 and 1.7 too low (MgO), and seven faces' affinities 0.3 and 0.4 eV off on average, and up to 0.9 and 1.2; the surface energy is untested."}, "notes": ["The band edges are the crystal's own, and leave out the face's states in the gap.", "The cut isn't flat, but goes round some atoms.", "The cut breaks 5.3 Ba–O (2.77 Å) and 5.3 Si–O (1.73 Å) bonds per nm², for the two new faces together.", "The slab is bare and stoichiometric. A learned potential (PET-OMat) chose its cut and starting positions, from which r²SCAN relaxed it, with its middle held. A reconstruction may have been missed.", "The remaining notes are on the crystal's structure and ground state.", "The gap in r²SCAN is typically 20 to 30% too narrow, by our tests."], "caution": "Some of these results are doubtful; see the notes after them.", "values": {"surface_energy_J_per_m2": 0.93, "ionisation_energy_eV": 9.23, "electron_affinity_eV": 3.01, "ionisation_energy_hse06_eV": 10.11, "electron_affinity_hse06_eV": 2.72, "gap_at_face_eV": 4.72, "filled_surface_states_above_valence_top_eV": 1.24, "empty_surface_states_below_conduction_bottom_eV": 0.26, "tensile_surface_stress_averaged_over_directions_N_per_m": 1.4, "outer_atoms_move_out_from_slab_middle_A": {"O": 0.1}}, "structure": {"cell": {"a": 7.902, "b": 4.974, "c": 7.658, "beta": 94.73}, "sites": [["Ba", "2a", 0, 0, 0], ["Si", "2c", 0, 0, 0.5], ["P", "4i", 0.3658, 0, 0.6909], ["O", "4i", 0.2171, 0, 0.5524], ["O", "4i", 0.3203, 0, 0.8793], ["O", "8j", 0.0233, 0.2478, 0.3348]], "relaxed_in": "r²SCAN", "starting_structure": "a calculated one from the Open Quantum Materials Database", "slab": {"atoms": 60, "thickness_A": 19.7, "surface_cell": {"a": 4.97, "b": 7.66, "gamma": 90.0}}}, "ground_state": {"method": "r²SCAN", "program": "dft", "energy_above_hull_meV_per_atom": 0, "magnetic_order": "none"}, "notes_on_the_results": {"notes": ["The face's states suggest that broken Si–O bonds are left dangling, and a face that rebonds can have a far lower energy and other band edges.", "The gap is wider than any in our tests, so the band edges may be off by more than in those."]}, "run_times": {"this_property": ["The learned potential PET-OMat, first guess at the structure, which DFT may not use (12 atoms): 11 s on 4 vCPUs (AMD EPYC).", "The learned potential PET-OMat, screening and relaxations of candidate slabs, 3 runs (at most 128 atoms): from 2.5 min (1 face) to 11 min (12 faces) on 16 vCPUs (AMD EPYC), summing to 16 min.", "r²SCAN relaxation in a fixed cell (48 atoms, 8 k-points, cell with vacuum, 7 steps): 28 s on 16 vCPUs (AMD EPYC).", "r²SCAN single point, 2 runs: 16 s (12 atoms, 90 k-points) and 37 s (48 atoms, 10 k-points, cell with vacuum) on 4 vCPUs.", "r²SCAN relaxation in a fixed cell, 5 runs (cell with vacuum): from 24 s (36 atoms, 12 k-points, 8 steps) to 40 s (72 atoms, 8 k-points, 7 steps) on 16 vCPUs (AMD EPYC), summing to 2.5 min.", "r²SCAN single point, 6 runs (cell with vacuum): from 13 s (36 atoms, 15 k-points) to 27 s (72 atoms, 10 k-points) on 16 vCPUs (AMD EPYC), summing to 1.9 min.", "r²SCAN single point, 4 runs: from 11 s (12 atoms, 105 k-points) to 33 s (48 atoms, 6 k-points, cell with vacuum) on 4 vCPUs (AMD EPYC), summing to 84 s.", "r²SCAN single point with band energies, 3 runs (bands at 22 k-points, cell with vacuum): from 37 s (60 atoms, 15 k-points) to 58 s (72 atoms, 10 k-points) on 16 vCPUs (AMD EPYC), summing to 2.5 min.", "r²SCAN single point with band energies, 2 runs (12 atoms, bands at 1 k-point): 6 s (36 k-points) and 7 s (50 k-points) on 4 vCPUs (AMD EPYC).", "HSE06 single point with band energies (12 atoms, 36 k-points, bands at 2 k-points): 12 s on 16 vCPUs (AMD EPYC).", "HSE06 single point, 3 runs (6 k-points, cell with vacuum): from 26 s (36 atoms) to 58 s (48 atoms) on 16 vCPUs (AMD EPYC), summing to 2.1 min.", "Together these used 6.9 vCPU-hours.", "These runs were for 3 cuts of its faces together."]}}